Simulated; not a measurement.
{"formula": "Li3Cr3SiO8", "space_group": "R-3m", "property": "Bader charges", "method": {"name": "r²SCAN+U (U = 1 eV on Cr), with Bader's analysis of the density", "program": "our DFT code", "known_error": "In our tests on over 100 crystals, our DFT code's and VASP's mean charges of an element differed by 0.01 e in the median, and by about 0.3 e at most, in perchlorates, where our DFT code's match a calculation with all the electrons."}, "notes": ["Sites are numbered by element in the order of the structure's list, and are given only where an element's atoms differ by 0.05 e or more.", "A Bader charge is not an oxidation state: in a salt it's usually smaller, and in an alloy it also counts how the atoms share the space.", "Our own script averages the atoms' charges, and gives any maximum of the density on a bond between two like atoms of a non-metal or metalloid to those atoms.", "The remaining notes are on the crystal's structure and ground state.", "In our tests on oxides, the gap in r²SCAN with a U missed measured ones by 0.5 eV on average, and was about as often too wide as too narrow.", "r²SCAN+U can choose the wrong magnetic order, or give one to a crystal that really has none."], "caution": "The crystal's structure or ground state is in some doubt; see the notes after the results.", "structure": {"cell": {"a": 5.722, "c": 14.411}, "sites": [["Li", "9d", 0.5, 0, 0.5], ["Cr", "9e", 0.5, 0, 0], ["Si", "3a", 0, 0, 0], ["O", "6c", 0, 0, 0.2577], ["O", "18h", 0.1509, 0.8491, 0.0692]], "relaxed_in": "r²SCAN+U (U = 1 eV on Cr)", "starting_structure": "a calculated one from the Alexandria database"}, "values": {"mean_charges_e": {"Li": 0.91, "Cr": 1.82, "Si": 3.3, "O": -1.44}, "charges_of_unlike_sites_e": {"O1": -1.35, "O2": -1.46}, "mean_basin_volumes_Å3": {"Li": 2.9, "Cr": 7.7, "Si": 2.5, "O": 12.7}}, "ground_state": {"method": "r²SCAN+U", "program": "our DFT code", "energy_above_hull_meV_per_atom": 31, "magnetic_order": "antiferromagnetic", "kind_of_order_is_decided_in_this_method": false}, "notes_on_the_results": {"notes": ["The remaining notes are on the crystal's structure and ground state.", "The magnetic order is undecided, since the lowest states are too close to rank with confidence.", "A non-collinear magnetic order, of which none was calculated, is likely to be lower.", "In its magnetic order, a distortion shifts atoms by up to 0.02 Å, which is averaged out in the structure that is given."]}, "run_times": {"this_property": ["Our DFT code, r²SCAN+U single point with Bader charges (30 atoms, 150 k-points, spin-polarised): 2.1 min on 16 vCPUs (Intel Xeon)."]}}